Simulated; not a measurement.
{"material": "amorphous Al₇₈Mg₂₂ oxide", "nominal_atomic_percent": {"Al": 32.64, "Mg": 9.21, "O": 58.16}, "how_its_cells_were_made": "The learned potential PET-MAD-S 1.6 cooled 6 melts of about 98 atoms (starting temperature 3100 to 3600 K) at 68 to 79 K/ps, with its pressure corrected to DFT's, to 45% of their starting temperature, and then to 300 K in a few ps. VASP, in r²SCAN+rVV10 without spin, then relaxed each glass's atoms and volume at 0 K. Springs kept the hot anions from pairing. So fast a quench leaves more disorder than a real glass has, and the composition may really crystallise or unmix.", "cells": 6, "density": {"method": "The volume that VASP's r²SCAN+rVV10 gave after the learned potential's quench.", "known_error": "It was 4% from the measured density (root mean square) in 45 oxide glasses and dense films.", "g_per_cm3": 3.07}, "thermal_conductivity": {"method": "Calculated by the harmonic theory of Allen and Feldman, in r²SCAN+rVV10 without spin, by our plane-wave PAW DFT code. That relaxed each cell's atoms again at its volume, to 0.003 eV/Å, and found its force constants by perturbation theory, at 500 eV and Γ. They were interpolated to 4×4×4 wavevectors, with the long-ranged forces of the Born charges. A mode's diffusivity sums its couplings to the others by the heat flux, and we gave that sum's delta function a Gaussian's standard deviation of 1.5 meV, which is four spacings of the lower half of the modes. The modes have Bose–Einstein statistics, and the structure is frozen at every temperature. Anharmonicity, the long free paths of sound waves, any electrons' heat and a film's interfaces are left out.", "known_error": "It usually reads low, and it failed its check on films. For about 55 bulk oxide glasses at room temperature, it gave a median 0.8 of the measured value, and 0.65 to 1.1 for eight in ten. About a quarter of those were measured as diffusivities, which we multiplied by our own heat capacities. For 19 oxide and nitride films the median was 0.8 too, but that range was 0.5 to 1.6, and it predicted the changes between one laboratory's films no better than assuming none. In–Zn and In–Ga–Zn oxides read 0.45 to 0.75, and no oxide of Hf or Zr could be checked. Other temperatures are nearly unchecked, and the cold values can be much lower still, as Si₃N₄'s was at 100 K.", "numerical_tests": "In tests on three to fourteen oxide cells each, other k-points, a higher cutoff or HSE06 moved the value at 300 K by under 2%. Twice the atoms moved Al₂O₃'s by 2%, and SiO₂'s by −1 ± 8%. VASP's force constants, with our own sum, agreed within 3% in two cells.", "cautions": ["Some of these results are doubtful; see the notes after them."], "at_300_k_w_per_m_k": 1.51, "its_standard_error_over_the_cells": 0.02, "by_cell_at_300_k_w_per_m_k": {"1": 1.48, "2": 1.5, "3": 1.53, "4": 1.45, "5": 1.54, "6": 1.56}, "thermal_diffusivity_at_300_k_mm2_per_s": 0.611, "by_temperature_w_per_m_k": {"100 K": 0.591, "150 K": 0.934, "200 K": 1.19, "250 K": 1.38, "300 K": 1.51, "400 K": 1.68, "500 K": 1.78, "600 K": 1.84}, "notes_on_the_results": {"cautions": ["In cells 1 and 5, halving or doubling the Gaussian changes the value at 100 K by 10%."]}}, "minimum_thermal_conductivity": {"method": "Cahill and Pohl's formula, for comparison, with the speeds of sound from Voigt's averages of VASP's r²SCAN+rVV10 elastic constants. For those a learned potential proposed how the ions follow a strain.", "known_error": "For about 75 oxides and nitrides, the value at 300 K was a median 1.0 times the measured one, and 0.7 to 1.6 for eight in ten. Such cells' Young's moduli average about a fifth under the measured ones, so the speeds are probably a tenth low.", "longitudinal_and_transverse_speeds_km_per_s": [7.81, 4.29], "at_300_k_w_per_m_k": 1.4, "at_high_temperature_w_per_m_k": 1.8}, "thermodynamics": {"method": "Our harmonic sums over the same r²SCAN+rVV10 modes of our DFT code, at constant volume.", "known_error": "They weren't checked against measurements. They leave out anharmonicity, expansion, the glass transition and the configurational entropy.", "heat_capacity_j_per_g_k": {"100 K": 0.239, "150 K": 0.418, "200 K": 0.576, "250 K": 0.704, "300 K": 0.806, "400 K": 0.945, "500 K": 1.03, "600 K": 1.08}, "vibrational_entropy_at_300_k_j_per_k_and_mole_of_atoms": 13.8, "zero_point_energy_mev_per_atom": 88.1}, "vibrations": {"method": "Our sums over the same harmonic r²SCAN+rVV10 modes and Allen–Feldman diffusivities of our DFT code, with the cells pooled. A participation ratio is 1 where all atoms share a mode's energy equally.", "known_error": "They weren't checked against measurements. In four cells of various glasses, VASP's wavenumbers agreed within about 5 cm⁻¹ (root mean square). So small a cell describes the lowest band poorly, and overstates a localised mode's participation ratio.", "columns": ["per cent of the modes", "their mean diffusivity in mm²/s", "per cent of the conductivity at 300 K", "their mean participation ratio at Γ", "per cent of the infrared intensity at Γ, by the Born charges of every cell"], "by_wavenumber_per_cm": {"0 to 100": [2.5, 1.325, 8.3, 0.33, 0.5], "100 to 200": [11.3, 0.789, 21.3, 0.48, 2.9], "200 to 300": [15.3, 0.727, 24.6, 0.48, 5.7], "300 to 400": [14.9, 0.673, 19.9, 0.51, 9.1], "400 to 500": [12.4, 0.539, 11.5, 0.48, 11.4], "500 to 600": [11.1, 0.398, 6.4, 0.42, 14.4], "600 to 700": [10.8, 0.293, 3.7, 0.36, 20.5], "700 to 800": [10.1, 0.254, 2.4, 0.28, 19.6], "800 to 900": [7.6, 0.253, 1.4, 0.22, 10.9], "900 to 1000": [3.5, 0.248, 0.5, 0.11, 4.3], "1000 to 1100": [0.4, 0.073, 0.0, 0.03, 0.6]}}, "dielectric_response": {"method": "Perturbation theory in r²SCAN+rVV10 by our DFT code, on a shifted 2×2×2 mesh, with the ions' part from the harmonic modes at Γ. One soft mode can dominate that part in a cell, so these are medians over every cell.", "known_error": "These weren't themselves checked against measurements. In 356 oxide cells both constants were a median 2% above those of a method in VASP, whose static constant erred by about 25% against measured oxides. That one was 1.6 to 1.8 times too high for five of nine films with much La or Zr, and only 0.4 to 0.6 of the four highest measured constants, those of Nb₂O₅, SrTa₂O₆, LaLuO₃ and a bismuth borate.", "electronic_dielectric_constant": 2.79, "static_dielectric_constant": 8.81, "mean_born_charges_e": {"Al": 2.68, "Mg": 2.03, "O": -1.83}}, "run_times": ["r²SCAN+rVV10 relaxation, perturbation theory with a field and Allen–Feldman sums in our DFT code, 6 runs (98 atoms): 320 to 377 s each on 16 vCPUs (AMD EPYC)."]}